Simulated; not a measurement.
{"formula": "CuPtO2", "space_group": "Pmmm", "property": "Bader charges", "method": {"name": "r²SCAN+U (U = 3 eV on Cu), with Bader's analysis of the density", "program": "our DFT code", "known_error": "In our tests on over 100 crystals, our DFT code's and VASP's mean charges of an element differed by 0.01 e in the median, and by about 0.3 e at most, in perchlorates, where our DFT code's match a calculation with all the electrons."}, "notes": ["A Bader charge is not an oxidation state: in a salt it's usually smaller, and in an alloy it also counts how the atoms share the space.", "Our own script averages the atoms' charges, and gives any maximum of the density on a bond between two like atoms of a non-metal or metalloid to those atoms.", "Electrons between the atoms, as in an electride, count as an atom's unless the density has a maximum there.", "The values leave out spin–orbit coupling.", "The remaining notes are on the crystal's structure and ground state.", "r²SCAN+U can choose the wrong magnetic order, or give one to a crystal that really has none."], "caution": "The crystal's structure or ground state is in some doubt; see the notes after the results.", "values": {"mean_charges_e": {"Cu": 1.0, "Pt": 0.97, "O": -0.98}, "mean_basin_volumes_Å3": {"Cu": 11.5, "Pt": 16.2, "O": 10.0}}, "structure": {"cell": {"a": 2.941, "b": 3.086, "c": 5.264}, "sites": [["Cu", "1a", 0, 0, 0], ["Pt", "1h", 0.5, 0.5, 0.5], ["O", "2s", 0.5, 0, 0.2495]], "relaxed_in": "r²SCAN+U (U = 3 eV on Cu)", "starting_structure": "a calculated one from the Alexandria database"}, "ground_state": {"method": "r²SCAN+U", "program": "our DFT code", "energy_above_hull_meV_per_atom": 75, "magnetic_order": "antiferromagnetic", "kind_of_order_is_decided_in_this_method": false}, "notes_on_the_results": {"notes": ["The remaining notes are on the crystal's structure and ground state.", "The crystal lies 75 meV per atom above another structure of this formula, one from the Materials Project in space group Pmna.", "The magnetic order is undecided, since the lowest states are too close to rank with confidence.", "The crystal comes out as a metal with its U, which suits insulators: a U favours moments, and an order of charges or orbitals that would open a gap can be missed."]}, "run_times": {"this_property": ["Our DFT code, r²SCAN+U single point with Bader charges (8 atoms, 2,304 k-points, spin-polarised): 41 s on 16 vCPUs (AMD EPYC)."]}}